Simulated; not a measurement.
{"formula": "Y6As2TeS3", "space_group": "C2/m", "property": "band gap", "method": {"name": "HSE06, without phonons or spin–orbit coupling, but for the values that name the coupling", "program": "dft", "known_error": "In our tests HSE06 closed several narrow gaps, of up to 0.3 eV, and an optical one of 0.75 eV. A zero can also be false where the real crystal has a lower symmetry."}, "notes": ["The calculation keeps the crystal's symmetry, so it could miss a gap that needs orbitals or charges to order, or atoms to pair."], "values": {"band_gap_eV": 0.0, "band_gap_with_spin_orbit_eV": 0.0}, "structure": {"cell": {"a": 17.65, "b": 4.052, "c": 8.132, "beta": 102.84}, "sites": [["Y", "4i", 0.167, 0, 0.5836], ["Y", "4i", 0.1766, 0, 0.0901], ["Y", "4i", 0.4994, 0, 0.7214], ["As", "4i", 0.3334, 0, 0.6672], ["Te", "2a", 0, 0, 0], ["S", "2c", 0, 0, 0.5], ["S", "4i", 0.3365, 0, 0.1669]], "relaxed_in": "r²SCAN", "starting_structure": "a calculated one from the Alexandria database"}, "ground_state": {"method": "r²SCAN", "program": "dft", "energy_above_hull_meV_per_atom": 40, "band_gap_eV": 0.0, "band_gap_with_spin_orbit_eV": 0.0, "magnetic_order": "none"}, "notes_on_the_results": {"notes": ["When HSE06 is made self-consistent with spin–orbit coupling, there is still no gap."]}, "run_times": {"this_property": ["HSE06 single point with band energies (12 atoms, 64 k-points, bands at 11 k-points): 35 s on 16 vCPUs (AMD EPYC).", "r²SCAN+SOC single point with band energies (12 atoms, 96 k-points, with a search for the band edges over many further k-points): 44 s on 16 vCPUs (AMD EPYC).", "HSE06+SOC single point with band energies (12 atoms, 64 k-points, bands at 4 k-points): 2.6 min on 32 vCPUs (AMD EPYC).", "Together these used 1.8 vCPU-hours."]}}